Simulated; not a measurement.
{"formula": "HfO2", "space_group": "P4_2/nmc", "property": "a dopant's or impurity's charge states, levels and formation energy", "of": {"defect": "Sn on Hf's site"}, "series": ["Guests on Hf's site in HfO2 (P4_2/nmc)", "Sn on Hf's site in different crystals"], "results": {"r²SCAN": {"method": {"name": "r²SCAN supercell at one k-point, searched from several starting structures in PBEsol, corrected for its size, and set against HSE06's band edges, with the energies of the states that are stable or nearly so from a larger supercell of 144 atoms", "program": "VASP 6.6.1 for the supercells and the alignment of the band edges, and our DFT code for the host's permittivities, gap in HSE06 and competing phases, with our own scripts for the search, the relaxations and the size correction", "known_error": "As it's run here, against 16 measured levels of s and p elements on a site (12 in Si or Ge), this method was 0.09 eV off on average, or 7% of the gap (34% at worst), where guessing mid-gap is 31% off. That passed our mark. It gave no value for 2 more. The tests of the method as it's run here weren't blind: the calculation, and our rules for which values count, were refined after results on those cases had been seen, though nothing was fitted to them. Formation energies were checked only for 8 interstitial 3d metals in Si, and were 0.43 eV (16%) from measured ones on average, and mostly too low.", "formation_energies": "They are VASP's, all lowered by 0.28 eV, which is our DFT code's difference from it on single points at a charge of 0, each with its own elements. That is because VASP's PAW files here are lighter. At a charge of −2 the shifted energy still lies about 0.22 eV below our DFT code's."}, "values": {"host_band_gap_in_HSE06_eV": 6.37, "stable_charges": [0, -2], "further_charges_may_be_stable": true, "transition_levels": [{"charges": "0/-2", "above_valence_band_eV": 4.31, "below_conduction_band_eV": 2.06}], "formation_energy_with_fermi_level_at_valence_band_top_eV": {"0": 0.57, "-1": 5.33, "-2": 9.18}, "formation_energy_with_fermi_level_in_mid_gap_eV": 0.57, "growth_for_these_energies": {"favours_the_defect": "most", "chemical_potentials_from_elements_at_0_K_eV": {"Sn": 0.0, "Hf": -5.63}, "in_equilibrium_with": ["solid Hf₃SnO₈ from the Materials Project"]}}, "bader_charges": {"method": "Bader's partition of r²SCAN's density in our DFT code, on VASP's structures and spins, in units of e. They are usually much smaller than formal charges.", "by_the_cell's_charge": {"+2": {"guest": 2.58, "atom_that_it_replaces": 2.74, "nearest_neighbours": [{"element": "O", "count": 7, "mean_charge": -1.34, "in_the_perfect_crystal": -1.37}]}, "0": {"guest": 2.56, "atom_that_it_replaces": 2.74, "nearest_neighbours": [{"element": "O", "count": 4, "mean_charge": -1.35, "in_the_perfect_crystal": -1.37}]}, "−2": {"guest": 1.54, "atom_that_it_replaces": 2.74, "nearest_neighbours": [{"element": "O", "count": 8, "mean_charge": -1.39, "in_the_perfect_crystal": -1.37}]}}}, "second_code": {"method": "Our DFT code repeated the stable states in r²SCAN as single points on VASP's structures and spins, with its own PAW files and its own energies of the elements. It then searched each for a lower electronic state, with the spin free and the atoms held. The structures, the band edges, any change in a larger supercell and any hydrogen-like estimate are taken from the first calculation, so those aren't checked.", "levels_above_valence_band": {"(0/−2)": {"VASP_eV": 4.31, "dft_eV": 4.42, "difference_as_percent_of_the_gap": 1.7}}, "formation_energy_from_the_elements_in_mid_gap": {"VASP_eV": 6.47, "dft_eV": 6.19, "difference_as_percent": -4.3}, "search_by_charge": {"+2": "It found no state more than 0.05 eV lower.", "0": "It found no state more than 0.05 eV lower.", "−2": "It found no state more than 0.05 eV lower."}}, "g0w0": {"method": "Our DFT code ran G₀W₀ from r²SCAN, without spin–orbit coupling, on the host's own cell, with a k-mesh of 4×4×3, and on the defect's closed shells, with the supercell's 60 sites and one k-point. A closed shell's quasiparticle gives the level with the atoms held, and our own code corrects that for the cell's size, taking its charge as a point. VASP's energy of the relaxation that follows is added where an electron leaves, and subtracted where one arrives. A level that takes several electrons at once is the mean of its steps. These levels weren't converged in the cell's size or checked against measurements, and a d or f level can depend strongly on the functional from which G₀W₀ starts.", "host's_gap_eV": 6.73, "levels": {"(0/−2)": {"r²SCAN's_level_as_percent_of_HSE06's_gap": 68, "G₀W₀'s_level_above_its_valence_band_eV": 4.42, "as_percent_of_its_gap": 66, "steps": [{"from_charge": 0, "to_charge": -1, "G₀W₀'s_level_with_the_atoms_held_eV": 6.19, "r²SCAN's_relaxation_energy_eV": 1.16}, {"from_charge": -2, "to_charge": -1, "G₀W₀'s_level_with_the_atoms_held_eV": 2.5, "r²SCAN's_relaxation_energy_eV": 1.21, "change_in_a_larger_supercell_eV": 0.09}]}}}}, "HSE06": {"method": {"name": "HSE06 supercell at one k-point, with the atoms relaxed from where r²SCAN left them after a search in PBEsol, and corrected for its size, with r²SCAN's changes of energy in a larger supercell of 144 atoms", "program": "Our DFT code, after the semilocal runs in VASP 6.6.1, with our own scripts for the search, the relaxations and the size correction", "known_error": "As it's run here, against 18 measured levels of s and p elements on a site (13 in Si or Ge), this method was 0.08 eV off on average, or 9% of the gap (36% at worst), and mostly too high, where guessing mid-gap is 32% off. That passed our mark. The tests of the method as it's run here weren't blind: the calculation, and our rules for which values count, were refined after results on those cases had been seen, though nothing was fitted to them."}, "values": {"host_band_gap_eV": 6.33, "stable_charges": [0, -2], "further_charges_may_be_stable": true, "transition_levels": [{"charges": "0/-2", "above_valence_band_eV": 4.45, "below_conduction_band_eV": 1.88}]}}, "DD-RSH-CAM": {"method": {"name": "DD-RSH-CAM supercell at one k-point, with the atoms relaxed from where r²SCAN left them after a search in PBEsol, and corrected for its size, with r²SCAN's changes of energy in a larger supercell of 144 atoms", "program": "Our DFT code, after the semilocal runs in VASP 6.6.1, with our own scripts for the search, the relaxations and the size correction", "known_error": "As it's run here, against 16 measured levels of s and p elements on a site (13 in Si or Ge), this method was 0.10 eV off on average, or 10% of the gap (42% at worst), and mostly too high, where guessing mid-gap is 31% off. That passed our mark. It gave no value for 2 more. The tests of the method as it's run here weren't blind: the calculation, and our rules for which values count, were refined after results on those cases had been seen, though nothing was fitted to them."}, "values": {"host_band_gap_eV": 7.35, "stable_charges": [0, -2], "further_charges_may_be_stable": true, "transition_levels": [{"charges": "0/-2", "above_valence_band_eV": 5.13, "below_conduction_band_eV": 2.22}]}}}, "formation_energy_from_the_elements_in_mid_gap": {"about": "The guest comes from its element at 0 K, and any atom that it replaces returns to its own, so no compound limits their chemical potentials. The Fermi level is in the middle of HSE06's gap, and each method has its own lowest charge there. The elements have r²SCAN's structures and magnetic orders in each method, but for weak moments and moves worth under 0.05 eV, and any change that r²SCAN found in a larger supercell is added in each. Unless it's noted otherwise, the r²SCAN and rev-vdW-DF2 values are VASP's, shifted by our DFT code's difference from it on single points in r²SCAN. The HSE06 value comes from the same code and supercells as its levels, with no dispersion forces. The rev-vdW-DF2 value comes from single points in VASP on r²SCAN's structures and spins, at each charge within 0.5 eV of the lowest in r²SCAN. HSE06's and rev-vdW-DF2's formation energies haven't been checked against measurements. HSE06's value rests on elemental Hf, and a hybrid is poorly suited to a metal with partly filled d bands. The shift of VASP's values is 0.28 eV downwards.", "r²SCAN": {"program": "VASP, shifted towards our DFT code", "charge": 0, "energy_eV": 6.19}, "HSE06": {"program": "our DFT code", "charge": 0, "energy_eV": 6.27, "by_charge_with_fermi_level_at_valence_band_top_eV": {"0": 6.27, "−2": 15.17}}, "rev-vdW-DF2": {"program": "VASP, shifted towards our DFT code", "charge": 0, "energy_eV": 5.94}, "agreement": {"on_the_sign": "they agree", "spread_eV": 0.33, "spread_as_percent_of_the_mean_size": 5}}, "explaining_quantities": {"about": "These are for the first supercell, and the charges that came out stable, except those whose energy is only an estimate. Each functional relaxes from the last one's structure, and stops once it's predicted to gain under 8 meV more (16 in r²SCAN, after its first step), so distances may be a few hundredths of an Å off its own minimum, or still the last one's. One k-point can split bonds that should be equal, by as much as 6% for a soft centre in a narrow gap, and so a splitting of that size doesn't show a real distortion. A guest's move off its site may be false too. Orbitals are Kohn–Sham ones at the supercell's one k-point, which misses the band edges, and count from that functional's own valence-band top with no correction for the cell's charge, so they aren't transition levels. The nearest atoms needn't all be bonded.", "host_band_edges_on_r²SCAN's_structure_with_the_mean_potentials_aligned": {"r²SCAN": {"valence_band_top_eV": 0.0, "conduction_band_bottom_eV": 5.25}, "HSE06": {"valence_band_top_eV": -0.68, "conduction_band_bottom_eV": 5.68}}, "host_static_permittivity_in_r²SCAN_principal_values": [16.7, 175.3, 175.3], "r²SCAN": {"moments_and_shares": "within VASP's atomic spheres", "nearest_atoms_of_the_replaced_atom_Å": {"O": [2.05, 2.05, 2.05, 2.05, 2.39, 2.39, 2.39, 2.39]}, "by_charge": {"+2": {"is_settled": false, "nearest_atoms_Å": {"O": [2.01, 2.01, 2.04, 2.04, 2.38, 2.4, 2.41, 3.4]}, "guest_off_its_site_Å": 0.05, "largest_move_of_a_host_atom_Å": 1.23, "the_cell's_moment_μB": 0, "highest_filled_orbital": {"eV": -0.02, "percent_on_the_guest": 0}, "lowest_empty_orbital": {"eV": 4.03, "percent_on_the_guest": 2}}, "0": {"no_atom_moved_in_this_functional": true, "nearest_atoms_Å": {"O": [2.01, 2.01, 2.02, 2.02, 2.46, 2.48, 2.52, 2.57]}, "guest_off_its_site_Å": 0.03, "largest_move_of_a_host_atom_Å": 0.17, "the_cell's_moment_μB": 0, "highest_filled_orbital": {"eV": -0.09, "percent_on_the_guest": 0}, "lowest_empty_orbital": {"eV": 4.74, "percent_on_the_guest": 34}}, "-2": {"no_atom_moved_in_this_functional": true, "nearest_atoms_Å": {"O": [2.35, 2.36, 2.36, 2.36, 2.52, 2.53, 2.53, 2.53]}, "guest_off_its_site_Å": 0.01, "largest_move_of_a_host_atom_Å": 0.31, "the_cell's_moment_μB": 0, "highest_filled_orbital": {"eV": 2.4, "percent_on_the_guest": 43}, "lowest_empty_orbital": {"eV": 5.37, "percent_on_the_guest": 0}}}}, "HSE06": {"moments_and_shares": "Hirshfeld's and Voronoi's, in our DFT code", "nearest_atoms_of_the_replaced_atom_Å": {"O": [2.06, 2.06, 2.06, 2.07, 2.38, 2.38, 2.38, 2.38]}, "by_charge": {"+2": {"is_settled": false, "nearest_atoms_Å": {"O": [1.99, 2.0, 2.02, 2.03, 2.39, 2.4, 2.41, 3.43]}, "guest_off_its_site_Å": 0.05, "largest_move_of_a_host_atom_Å": 1.27, "the_cell's_moment_μB": 0, "highest_filled_orbital": {"eV": 0.0, "percent_on_the_guest": 0}, "lowest_empty_orbital": {"eV": 5.84, "percent_on_the_guest": 14}}, "0": {"nearest_atoms_Å": {"O": [1.99, 1.99, 2.0, 2.0, 2.45, 2.47, 2.5, 2.56]}, "guest_off_its_site_Å": 0.03, "largest_move_of_a_host_atom_Å": 0.17, "the_cell's_moment_μB": 0, "highest_filled_orbital": {"eV": -0.06, "percent_on_the_guest": 0}, "lowest_empty_orbital": {"eV": 5.97, "percent_on_the_guest": 24}}, "-2": {"nearest_atoms_Å": {"O": [2.36, 2.36, 2.37, 2.37, 2.51, 2.51, 2.52, 2.51]}, "guest_off_its_site_Å": 0.01, "largest_move_of_a_host_atom_Å": 0.31, "the_cell's_moment_μB": 0, "highest_filled_orbital": {"eV": 2.68, "percent_on_the_guest": 36}, "lowest_empty_orbital": {"eV": 6.52, "percent_on_the_guest": 1}}}}, "DD-RSH-CAM": {"moments_and_shares": "Hirshfeld's and Voronoi's, in our DFT code", "nearest_atoms_of_the_replaced_atom_Å": {"O": [2.06, 2.06, 2.06, 2.06, 2.38, 2.38, 2.38, 2.39]}, "by_charge": {"+2": {"is_settled": false, "nearest_atoms_Å": {"O": [1.99, 1.99, 2.02, 2.02, 2.4, 2.41, 2.42, 3.45]}, "guest_off_its_site_Å": 0.05, "largest_move_of_a_host_atom_Å": 1.28, "the_cell's_moment_μB": 0, "highest_filled_orbital": {"eV": -0.01, "percent_on_the_guest": 0}, "lowest_empty_orbital": {"eV": 6.94, "percent_on_the_guest": 18}}, "0": {"nearest_atoms_Å": {"O": [1.99, 1.99, 1.99, 2.0, 2.45, 2.47, 2.51, 2.57]}, "guest_off_its_site_Å": 0.03, "largest_move_of_a_host_atom_Å": 0.17, "the_cell's_moment_μB": 0, "highest_filled_orbital": {"eV": -0.06, "percent_on_the_guest": 0}, "lowest_empty_orbital": {"eV": 7.03, "percent_on_the_guest": 23}}, "-2": {"nearest_atoms_Å": {"O": [2.36, 2.37, 2.37, 2.37, 2.52, 2.52, 2.52, 2.53]}, "guest_off_its_site_Å": 0.0, "largest_move_of_a_host_atom_Å": 0.31, "the_cell's_moment_μB": 0, "highest_filled_orbital": {"eV": 2.95, "percent_on_the_guest": 38}, "lowest_empty_orbital": {"eV": 7.52, "percent_on_the_guest": 1}}}}}, "structure": {"host": {"relaxed_in": "r²SCAN", "relaxed_by": "our DFT code", "origin_choice": 2, "cell": {"a": 3.576, "c": 5.202}, "sites": [["Hf", "2a", 0.75, 0.25, 0.75], ["O", "4d", 0.25, 0.25, 0.0538]], "starting_structure": "a calculated one from the Materials Project"}, "defect_in_r²SCAN": {"supercell_vectors_Å": [[3.576, 7.153, -5.202], [3.576, 7.153, 5.202], [7.153, -3.576, -5.202]], "the_16_nearest_atoms_from_the_guest_by_charge_Å": {"+2, not settled": [["O", 1.74, 0.01, -1.0], ["O", -1.79, 0.02, -0.91], ["O", -0.24, 1.69, 1.1], ["O", -0.23, -1.69, 1.12], ["O", -0.02, -1.83, -1.53], ["O", 1.77, 0.03, 1.61], ["O", -0.01, 1.85, -1.54], ["O", -1.85, -0.01, 2.86], ["Hf", 1.76, 1.66, -2.58], ["Hf", 3.56, 0.03, 0.03], ["Hf", -0.08, -3.57, 0.01], ["Hf", -0.07, 3.59, 0.02], ["Hf", 1.77, -1.9, -2.51], ["Hf", -1.82, 1.79, -2.55], ["Hf", 1.73, -1.7, 2.69], ["Hf", -1.84, -1.81, -2.57]], "0": [["O", -1.76, 0.01, -0.98], ["O", 1.75, 0.02, -0.98], ["O", -0.03, -1.73, 1.04], ["O", -0.03, 1.73, 1.04], ["O", 0.0, -1.87, -1.59], ["O", 0.0, 1.9, -1.59], ["O", 1.9, 0.0, 1.65], ["O", -1.96, 0.01, 1.67], ["Hf", 0.0, -3.57, 0.01], ["Hf", -0.01, 3.58, 0.01], ["Hf", 3.58, 0.01, 0.06], ["Hf", -3.58, 0.0, 0.06], ["Hf", 1.79, -1.79, -2.58], ["Hf", -1.79, 1.79, -2.58], ["Hf", 1.79, 1.81, -2.58], ["Hf", -1.79, -1.81, -2.58]], "-2": [["O", 2.02, 0.02, -1.2], ["O", -2.03, -0.02, -1.2], ["O", -0.02, 2.03, 1.21], ["O", 0.02, -2.03, 1.2], ["O", 0.0, 1.92, -1.62], ["O", 1.93, 0.0, 1.63], ["O", 0.0, -1.94, -1.62], ["O", -1.94, -0.01, 1.63], ["Hf", 0.03, 3.56, -0.1], ["Hf", 3.57, -0.04, 0.1], ["Hf", -3.57, 0.02, 0.1], ["Hf", -0.04, -3.58, -0.09], ["Hf", -1.79, 1.68, -2.65], ["Hf", 1.69, 1.78, 2.66], ["Hf", 1.79, -1.7, -2.65], ["Hf", -1.69, -1.8, 2.66]]}}}, "notes": {"on all the methods": ["Charges from +2 to −2 were calculated, in a supercell of 60 atoms whose images lie 9.5 Å apart. There, at one mean-value k-point, away from Γ, VASP relaxed 45 defect structures with PBEsol, and then, with r²SCAN, the best at each charge that the defect held. A relaxation stops, often at its first step in the second functional, once it is predicted to gain under 4 meV more in the first or 8 meV in the second (16 after its first step), and that gain is counted. One that runs out of steps may have up to 50 meV left. The size correction (after Kumagai and Oba) uses a static permittivity of 17 to 175 by axis. Of the structures in PBEsol, 20 began from random distortions, at charges of +2, 0 and −2, and ten of these came to no usable end. Where PBEsol left other forms near the best there, the lowest few were relaxed in r²SCAN too. Last, three in PBEsol began from the best structure of a nearby charge. That stage, with its finds carried to nearby charges, lowered the first supercell's own state by 0.07 eV at +2. Since the first supercell's size can decide between close structures, one more of them, at a charge of 0, was relaxed in r²SCAN in a larger one too. No clearly lower state came of that.", "An electron that might trap itself beside it wasn't sought.", "This Sn has no valence electron left to give once the defect's charge is 0, so at +2 the further holes are on the host's atoms.", "Only the nearest neighbours are listed, so longer bonds may be left out.", "Every value leaves out spin–orbit coupling, which in r²SCAN hardly changes the host's gap.", "The host was relaxed with its symmetry kept. On a coarser k-mesh that both codes took, VASP's gap with the supercell's PAW files differs from our DFT code's in HSE06 by −0.059 eV (−0.9%), and in DD-RSH-CAM by −0.156 eV (−2.1%). The conduction-band bottom is set by our DFT code's gap, so depths below it from VASP's cells would change by as much against VASP's own.", "DD-RSH-CAM's share of exact exchange comes from the electronic permittivity in r²SCAN, and wasn't made self-consistent. Fitted to the screening in the random-phase approximation on r²SCAN's bands, its inverse range is 1.53 Å⁻¹.", "The search can still miss a lower structure. In 91 settled defects of a random sample, twelve further random starting structures at each charge that they held lowered the least energy at some Fermi level by over 0.1 eV in 11, in r²SCAN's first supercell. The median of those falls was 0.4 eV (17% of the gap), and the largest 1.9 eV. Counting unstable charges too, 27 of 424 states fell by over 0.1 eV. This record's values include no such further random structures.", "At a charge of +2, the stage with random starts replaced the search's earlier state, for a gain of under 0.5 eV. That earlier state didn't go on to any larger supercell or hybrid, where it could be the lower. ", "To scale any error here, 0.1 eV is 1.6% of this crystal's gap in HSE06. The tests and other runs of ours that the methods' notes cite mostly used earlier builds of the programs."], "on r²SCAN": ["Aligned by the mean electrostatic potential, HSE06's valence-band top lies 0.68 eV below r²SCAN's, and its conduction-band bottom 0.43 eV above r²SCAN's, whose gap is 5.25 eV with the supercell's settings. Unless it is said below, a deep level stays put while those edges move, so its depth changes by that edge's shift.", "With r²SCAN, VASP also relaxed the states that are stable or nearly so in a larger supercell, of 144 atoms whose images lie 12.6 Å apart, and corrected them likewise. That changed their energies by −0.24 eV at +2, +0.01 eV at 0, +0.02 eV at −1 and +0.11 eV at −2. The results include those changes, while the structures and the relaxation that follows a capture are the first cell's. Any other charge takes the change of the nearest one that was repeated. Counting from the valence-band top, the first cell alone gave (+2/0) at 1.19 eV; (0/−2) at 4.26 eV. Not all of that is settled. A still larger cell might move (+2/0) by up to as much again, either way.", "The level (0/−2) takes more than one electron at once (negative U), and there the charge −1 lies 0.46 eV higher.", "At a charge of 0, it has 8 O at 2.01 to 2.57 Å, where Hf had 8 O at 2.06 to 2.39 Å. At a charge of +2, it has 7 O at 2.01 to 2.41 Å, where Hf had 8 O at 2.06 to 2.39 Å (of which 1 O is now 3.40 Å away), and one O atom has moved 1.2 Å away from the defect's site, and two O have formed a bond of 1.49 Å. At a charge of −2, it has 8 O at 2.35 to 2.53 Å, where Hf had 8 O at 2.06 to 2.39 Å.", "Of that relaxation, 0.40 eV is the correction for the cell's size, mostly for the ions' polarisation beyond it. The motion and its forces are only those within the cell. By the forces that set off that motion, the phonons' mean energy is 51 meV, and so the Huang–Rhys factor is 24. That makes the band 0.58 eV wide at half its height in the cold, and 0.67 eV at 300 K. The two states' parabolas cross 1.4 eV up, which is the classical barrier to capture without light. Any error in HSE06's gap passes into these energies. That isn't among the levels above, since the state at a charge of −1 misses being stable by 0.46 eV where it comes nearest. In that state, with one unpaired electron and 43% of the atoms' spin on one Sn, it has 8 O at 2.18 to 2.49 Å, where Hf had 8 O at 2.06 to 2.39 Å. Stiff modes rule the phonons' mean energy, so the Huang–Rhys factor is a lower bound. The hole is taken from its band's edge, though by this method it first traps itself in this crystal, by 0.58 eV, which would lower the zero-phonon line by as much. In our tests of an earlier version of this method in GaN, emission peaks were 0.15 to 0.9 eV too low, or 4 to 26% of its gap.", "At a charge of +2, but for the move of the valence-band top to HSE06's, holes are bound hardly more deeply than in the perfect crystal, if at all, and may lie on the host. So that charge isn't counted. Whether a charge more positive than 0 is stable isn't known, since that turns on an energy that this method can't give.", "These numbers aren't settled, and are only for information. With the Fermi level at the valence-band top, the formation energy came out at −2.07 eV at a charge of +2 and −0.12 eV at +1. Counted from the valence-band top, the runs put the level (+2/0) at 1.32 eV.", "O₂ is taken as no richer than at 1000 K and 1 bar, and all else is at 0 K. With the Fermi level less than 1.77 eV below the conduction-band bottom its energy is below zero, so it would form until it had pushed the Fermi level back.", "HSE06 often makes so wide a gap too narrow, by a few tenths of an eV or, in the widest, by over 2 eV, so levels may lie further from one edge or both than is given, and one just inside the true gap may be missed. The edges' error also passes into the formation energies of charged states, and of those with a shallow or localised carrier.", "The chemical potentials rest on energies at 0 K in r²SCAN, by our DFT code, of the elements, the host and any competing phases, each relaxed within its symmetry and searched for lower magnetic states in small cells. Those phases were picked from lists of known and predicted crystals by earlier calculations and learned potentials' estimates, so one may have been missed. Unmeasured cells that seem to be only the host with a little of the guest weren't counted.", "The formation energy depends only on the difference between the two chemical potentials, and other pairs may give the same.", "The potentials depend on a compound of which our lists have no measured structure. If it isn't really so stable, the defect would usually cost less.", "Between the charges +2 and 0 this Sn's Bader charge changes by only 0.02 e, so the carriers that make that difference probably lie mostly on the host's atoms."], "on HSE06": ["Our DFT code then relaxed the perfect cell and five of the defect's structures in HSE06, on the same lattice. The perfect cell's atoms moved by up to 0.02 Å, which gained 0.04 eV, and the defect's structures were given the same moves beforehand. The valence-band top and the gap of 6.33 eV are HSE06's by our DFT code for the crystal's own cell, whose atoms were relaxed likewise, but on a k-mesh and with its symmetry kept. That narrowed the gap by 0.03 eV.", "The study in r²SCAN has these doubts. At a charge of +2, but for the move of the valence-band top to HSE06's, holes are bound hardly more deeply than in the perfect crystal, if at all, and may lie on the host. So that charge isn't counted. Whether a charge more positive than 0 is stable isn't known, since that turns on an energy that this method can't give. The hybrid started only from its structures, so a level beside a charge of +2 isn't settled here either.", "At a charge of +2, some of the holes are in a bond between the host's own O atoms. In HSE06 the lowest such bond that we found in the perfect crystal, calculated likewise, has its own level (+2/0) 1.45 eV above the valence-band top. The defect's state in HSE06 lies only 0.08 eV lower than it would with such holes in such bonds far away, so they are taken as the host's, and that method counts no charge from +2 up. Whether a charge more positive than 0 is stable isn't known.", "At each structure's end our DFT code searched for a lower electronic state, with the net spin free. The atoms were held in that search, so it can miss a state that is lower only once they have moved. For the states that count it found none more than 0.03 eV lower.", "With r²SCAN, VASP also relaxed the states that are stable or nearly so in a larger supercell, of 144 atoms whose images lie 12.6 Å apart, and corrected them likewise. That changed their energies by −0.24 eV at +2, +0.01 eV at 0, +0.02 eV at −1 and +0.11 eV at −2. HSE06 wasn't run in that cell, and its energies at those charges are given the same changes. A still larger cell might move a level by up to as much again, either way. Any other charge takes the change of the nearest one that was repeated.", "As the Fermi level rises through the gap, the defect's charge seems to go from +2 to 0, then −2. (+2/0) isn't settled, and came out 1.49 eV above the valence-band top and 4.85 eV below the conduction-band bottom. It takes more than one electron at once (negative U), and there the charge +1 lies 0.93 eV higher. (0/−2) lies 4.45 eV above the valence-band top and 1.88 eV below the conduction-band bottom. It takes more than one electron at once (negative U), and there the charge −1 lies 0.51 eV higher.", "Counting from the valence-band top, the study from r²SCAN's energies, in HSE06's gap of 6.37 eV on r²SCAN's structure, has (+2/0) at 1.32 eV; (0/−2) at 4.31 eV. Not all of that study's levels are settled.", "At a charge of 0, it has 8 O at 1.99 to 2.56 Å, where Hf had 8 O at 2.07 to 2.38 Å. At a charge of +2, it has 7 O at 1.99 to 2.41 Å, where Hf had 8 O at 2.07 to 2.38 Å (of which 1 O is now 3.43 Å away), and one O atom has moved 1.3 Å away from the defect's site, and two O have formed a bond of 1.43 Å. At a charge of −2, it has 8 O at 2.36 to 2.52 Å, where Hf had 8 O at 2.07 to 2.38 Å.", "The defect's own relaxation in HSE06 gained 0.08 eV at +2, 0.03 eV at +1, 0.03 eV at 0, 0.02 eV at −1 and 0.01 eV at −2.", "HSE06 often makes so wide a gap too narrow, by a few tenths of an eV or, in the widest, by over 2 eV, so levels may lie further from one edge or both than is given, and one just inside the true gap may be missed."], "on DD-RSH-CAM": ["Our DFT code then relaxed the perfect cell and five of the defect's structures in DD-RSH-CAM, on the same lattice. The perfect cell's atoms moved by up to 0.02 Å, which gained 0.02 eV, and the defect's structures were given the same moves beforehand. The valence-band top and the gap of 7.35 eV are DD-RSH-CAM's by our DFT code for the crystal's own cell, whose atoms were relaxed likewise, but on a k-mesh and with its symmetry kept. That narrowed the gap by 0.01 eV. DD-RSH-CAM's share of exact exchange falls from 100% at short range to 21% at long range, which is the inverse of the crystal's electronic permittivity, and is half way between at 0.3 Å. Where a band edge is made of d levels whose shell isn't full, DD-RSH-CAM's gap can be far too wide: by 1 to 3 eV in the monoxides from MnO to NiO (Liu et al., 2020, J. Phys.: Condens. Matter 32, 015502). In our tests it is 0.7 eV too wide in TiO₂, whose shell is empty, and in LiCoO₂, whose cobalt has no moment, it is 6.5 eV where HSE06 gives 4.2.", "The study in r²SCAN has these doubts. At a charge of +2, but for the move of the valence-band top to HSE06's, holes are bound hardly more deeply than in the perfect crystal, if at all, and may lie on the host. So that charge isn't counted. Whether a charge more positive than 0 is stable isn't known, since that turns on an energy that this method can't give. The hybrid started only from its structures, so a level beside a charge of +2 isn't settled here either.", "At a charge of +2, some of the holes are in a bond between the host's own O atoms. In DD-RSH-CAM the lowest such bond that we found in the perfect crystal, calculated likewise, has its own level (+2/0) 2.11 eV above the valence-band top. The defect's state in DD-RSH-CAM lies only 0.09 eV lower than it would with such holes in such bonds far away, so they are taken as the host's, and that method counts no charge from +2 up. Whether a charge more positive than 0 is stable isn't known.", "At each structure's end our DFT code searched for a lower electronic state, with the net spin free. The atoms were held in that search, so it can miss a state that is lower only once they have moved. For the states that count it found none more than 0.03 eV lower.", "With r²SCAN, VASP also relaxed the states that are stable or nearly so in a larger supercell, of 144 atoms whose images lie 12.6 Å apart, and corrected them likewise. That changed their energies by −0.24 eV at +2, +0.01 eV at 0, +0.02 eV at −1 and +0.11 eV at −2. DD-RSH-CAM wasn't run in that cell, and its energies at those charges are given the same changes. A still larger cell might move a level by up to as much again, either way. Any other charge takes the change of the nearest one that was repeated.", "As the Fermi level rises through the gap, the defect's charge seems to go from +2 to 0, then −2. (+2/0) isn't settled, and came out 2.16 eV above the valence-band top and 5.19 eV below the conduction-band bottom. It takes more than one electron at once (negative U), and there the charge +1 lies 0.80 eV higher. (0/−2) lies 5.13 eV above the valence-band top and 2.22 eV below the conduction-band bottom. It takes more than one electron at once (negative U), and there the charge −1 lies 0.55 eV higher.", "Counting from the valence-band top, the study from r²SCAN's energies, in HSE06's gap of 6.4 eV, has (+2/0) at 1.32 eV; (0/−2) at 4.31 eV. That puts (+2/0) 5.05 eV and (0/−2) 2.06 eV below HSE06's conduction-band bottom. Not all of that study's levels are settled.", "At a charge of 0, it has 8 O at 1.99 to 2.57 Å, where Hf had 8 O at 2.07 to 2.38 Å. At a charge of +2, it has 7 O at 1.99 to 2.42 Å, where Hf had 8 O at 2.07 to 2.38 Å (of which 1 O is now 3.45 Å away), and one O atom has moved 1.3 Å away from the defect's site, and two O have formed a bond of 1.42 Å. At a charge of −2, it has 8 O at 2.36 to 2.53 Å, where Hf had 8 O at 2.07 to 2.38 Å.", "The defect's own relaxation in DD-RSH-CAM gained 0.11 eV at +2, 0.06 eV at +1, 0.04 eV at 0, 0.02 eV at −1 and 0.01 eV at −2."]}, "run_times": ["HSE06 single point, with a search for lower states, in our DFT code (60 atoms): 285 s on 8 vCPUs (AMD EPYC).", "HSE06 relaxation, with a search for lower states, in our DFT code, 6 runs (60 atoms): 189 to 1,710 s each on 8 vCPUs (AMD EPYC, Intel Xeon).", "HSE06 band edges of the host in our DFT code (6 atoms): 10 s on 16 vCPUs (AMD EPYC).", "HSE06 relaxation of the host's own cell in our DFT code (6 atoms): 26 s on 8 vCPUs (Intel Xeon).", "HSE06 band edges of the host in our DFT code (6 atoms): 33 s on 8 vCPUs (Intel Xeon).", "DD-RSH-CAM single point, with a search for lower states, in our DFT code (60 atoms): 470 s on 8 vCPUs (AMD EPYC).", "DD-RSH-CAM relaxation, with a search for lower states, in our DFT code, 6 runs (60 atoms): 292 to 1,789 s each on 8 vCPUs (AMD EPYC, Intel Xeon).", "DD-RSH-CAM band edges of the host in our DFT code (6 atoms): 11 s on 16 vCPUs (AMD EPYC).", "DD-RSH-CAM relaxation of the host's own cell in our DFT code (6 atoms): 35 s on 8 vCPUs (AMD EPYC).", "DD-RSH-CAM band edges of the host in our DFT code (6 atoms): 24 s on 8 vCPUs (AMD EPYC).", "HSE06 single point of a reference in our DFT code, 2 runs (2 atoms): 22 to 61 s each on 8 vCPUs (AMD EPYC).", "r²SCAN single point, with a search for lower states, in our DFT code, 4 runs (60 atoms): 35 to 56 s each on 8 vCPUs (AMD EPYC, Intel Xeon).", "r²SCAN single point of a reference in our DFT code, 2 runs (2 atoms): 3 to 7 s each on 8 vCPUs (AMD EPYC).", "G₀W₀ of the host in our DFT code (6 atoms): 6 s on 16 vCPUs (AMD EPYC).", "G₀W₀ of a doped supercell in our DFT code, 2 runs (60 atoms): 44 to 128 s each on 16 vCPUs (AMD EPYC)."]}